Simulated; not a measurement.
{"formula": "Na3BeAlSi2O8", "space_group": "P2_12_12", "property": "Seebeck coefficient against doping and temperature", "of": {"carriers": "electrons"}, "method": {"name": "Boltzmann equation at a constant relaxation time, on HSE06's bands with spin–orbit coupling, as our own script fitted them to its levels and r²SCAN's", "program": "The DFT code and BoltzTraP2 26.3.1", "known_error": "In our only tests with gaps over 1 eV in r²SCAN, on three oxides and TiCoSb, whose gaps reach 2.2 eV, it fell short of all 14 measured coefficients, typically by a third."}, "notes": ["BoltzTraP2 interpolated the bands from 151 k-points that symmetry leaves distinct, and misses further points near the edges by about 1 meV.", "Each mass is that of one parabolic band with as many electrons and the same conductivity or Seebeck coefficient.", "The values without an axis are for grains of all orientations side by side.", "While one sign of carrier conducts, the coefficient depends on how the relaxation time changes with energy, and not on its length. The second set of values has scattering in proportion to the density of states, which in doped crystals missed measurements by more, nearly always falling short, and sometimes had the wrong sign.", "The highest power factor is sought among the dopings of 10¹⁷ to 10²¹ per cm³ that give the coefficient the carriers' own sign, and leave the Fermi level within 0.5 eV of the gap.", "Doping only moves the Fermi level in the static crystal's bands, which is crude at 10²¹ per cm³. Phonon drag and polarons are left out, and whether the crystal can be so doped or so heated isn't calculated.", "The remaining notes are on the crystal's structure and ground state.", "The gap in r²SCAN is typically 20 to 30% too narrow, by our tests."], "caution": "Some of these results are doubtful; see the notes after them.", "structure": {"cell": {"a": 6.843, "b": 7.173, "c": 7.282}, "sites": [["Na", "2a", 0, 0, 0.0332], ["Na", "4c", 0.2488, 0.213, 0.6765], ["Be", "2a", 0, 0, 0.4319], ["Al", "2b", 0, 0.5, 0.9648], ["Si", "4c", 0.2359, 0.8025, 0.7402], ["O", "4c", 0.0438, 0.6975, 0.8291], ["O", "4c", 0.0822, 0.1638, 0.2928], ["O", "4c", 0.174, 0.914, 0.5573], ["O", "4c", 0.2036, 0.4607, 0.1048]], "relaxed_in": "r²SCAN", "starting_structure": "a calculated one from the Materials Project"}, "values": {"net_doping_per_cm3": [1e+18, 1e+19, 1e+20, 1e+21], "seebeck_coefficient_microvolt_per_K": {"300 K": [-403, -212, -68, null], "600 K": [-493, -297, -123, null], "900 K": [-546, -349, -165, null]}, "seebeck_coefficient_with_scattering_by_density_of_states_microvolt_per_K": {"300 K": [-354, -170, -44, null], "600 K": [-445, -251, -88, null], "900 K": [-497, -301, -124, null]}, "seebeck_coefficient_by_axis_microvolt_per_K": {"a": {"300 K": [-403, -212, -68, null], "600 K": [-493, -297, -123, null], "900 K": [-546, -349, -165, null]}, "b": {"300 K": [-403, -212, -68, null], "600 K": [-493, -297, -123, null], "900 K": [-546, -349, -165, null]}, "c": {"300 K": [-403, -212, -68, null], "600 K": [-492, -297, -123, null], "900 K": [-546, -349, -165, null]}}, "conductivity_over_relaxation_time_1e18_per_ohm_m_s": {"300 K": [0.056, 0.56, 5.4, null], "600 K": [0.055, 0.55, 5.4, null], "900 K": [0.054, 0.54, 5.3, null]}, "conductivity_over_relaxation_time_by_axis_1e18_per_ohm_m_s": {"a": {"300 K": [0.058, 0.58, 5.6, null], "600 K": [0.057, 0.56, 5.5, null], "900 K": [0.055, 0.55, 5.4, null]}, "b": {"300 K": [0.056, 0.56, 5.4, null], "600 K": [0.055, 0.55, 5.4, null], "900 K": [0.054, 0.54, 5.3, null]}, "c": {"300 K": [0.055, 0.55, 5.3, null], "600 K": [0.054, 0.54, 5.2, null], "900 K": [0.053, 0.53, 5.2, null]}}, "fermi_level_above_the_conduction_band_bottom_eV": {"300 K": [-0.06, 0.01, 0.15, null], "600 K": [-0.17, -0.04, 0.14, null], "900 K": [-0.3, -0.11, 0.11, null]}, "conductivity_mass_in_electron_masses": {"300 K": [0.5, 0.5, 0.52, null], "600 K": [0.51, 0.51, 0.52, null], "900 K": [0.52, 0.52, 0.53, null]}, "seebeck_mass_in_electron_masses": {"300 K": [0.49, 0.49, 0.5, null], "600 K": [0.5, 0.5, 0.5, null], "900 K": [0.5, 0.5, 0.5, null]}, "highest_power_factor_over_relaxation_time_1e10_W_per_m_K2_s": {"300 K": 2.9, "600 K": 8.2, "900 K": 15}, "doping_at_that_power_factor_per_cm3": {"300 K": 3e+19, "600 K": 9e+19, "900 K": 2e+20}, "seebeck_coefficient_at_that_power_factor_microvolt_per_K": {"300 K": -129, "600 K": -130, "900 K": -134}, "gap_of_these_bands_eV": 6.22}, "ground_state": {"method": "r²SCAN", "program": "dft", "energy_above_hull_meV_per_atom": 0, "magnetic_order": "none"}, "notes_on_the_results": {"notes": ["The bands are r²SCAN's, corrected by a fit to HSE06's own levels at 38 k-points. Near the edges the fit misses a point that is left out of it by about 1 meV, on average.", "The bands have a gap of 6.22 eV, against a gap of 5.08 eV in r²SCAN with spin–orbit coupling.", "Within 0.3 eV of their bottom, the conduction bands have minima at Γ (one valley).", "A null Seebeck coefficient at one doping is where the Fermi level would lie over 0.5 eV beyond the gap, which wasn't calculated."]}, "run_times": {"this_property": ["r²SCAN+SOC single point with band energies, 5 runs (30 atoms, 36 k-points): from 36 s (bands at 23 k-points) to 54 s (bands at 8 k-points) on 16 vCPUs, summing to 3.8 min.", "Gaussian-process model of a hybrid's correction to the bands, 3 runs: 1 to 2 s each on 4 vCPUs (AMD EPYC), summing to 5 s.", "HSE06+SOC single point with band energies, 5 runs (30 atoms, 3×3×3 k-mesh, bands at 6 k-points, light settings): 1.7 to 6.6 min each on 32 vCPUs, summing to 18 min.", "BoltzTraP2, band interpolation and Boltzmann transport (30 atoms, 28 bands, 151 irreducible k-points): 6 s on 4 vCPUs (AMD EPYC).", "BoltzTraP2, band interpolation and search for valleys (30 atoms, 28 bands, 151 irreducible k-points): 2 s on 4 vCPUs (AMD EPYC).", "Together these used 10 vCPU-hours."]}}